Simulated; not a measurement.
{"formula": "CaWO4", "space_group": "I4_1/a", "property": "the elastic constants, and the bulk, shear and Young's moduli, in a hybrid", "method": {"name": "small strains in a hybrid, starting from the crystal as relaxed in HSEsol", "program": "dft", "run_in": "HSEsol", "as_run": ["The DFT code strained the relaxed crystal in HSEsol. Its stresses are corrected for a coarse k-mesh by runs of r²SCAN."], "in_general": "The crystal is strained slightly along each independent direction, in the hybrid that relaxed it and its own magnetic order. Each cell's atoms are relaxed on a coarse k-mesh, and r²SCAN's change of stress on a fine one corrects for that, except in a magnetic or correlated insulator, or where a strain nearly closes r²SCAN's gap. The moduli are Hill's means at 0 K. The DFT code relaxes the crystal and each strained cell's atoms, and gives the stresses. Our own scripts combine them and fit the constants."}, "notes": ["The DFT code strained the relaxed crystal in HSEsol. Its stresses are corrected for a coarse k-mesh by runs of r²SCAN."], "values": {"bulk_modulus_in_GPa": 85, "shear_modulus_in_GPa": 35, "Young's_modulus_in_GPa": 93}, "structure": {"origin_choice": 2, "cell": {"a": 5.204, "c": 11.204}, "sites": [["Ca", "4a", 0, 0.25, 0.125], ["W", "4b", 0, 0.25, 0.625], ["O", "16f", 0.1552, 0.01, 0.7115]], "relaxed_in": "HSEsol", "starting_structure": "a measured one from the Crystallography Open Database"}, "notes_on_the_results": {"notes": ["Elastic constants in GPa (atoms relaxed under strains of about 1%, x along a and y in the plane of a and b): C₁₁ = 153, C₁₂ = 69.7, C₁₃ = 46.8, C₃₃ = 137, C₄₄ = 32.0, C₆₆ = 38.5, C₁₆ = −23.1.", "A polycrystal, by Hill's mean: bulk modulus 85.0 GPa, shear modulus 35.5 GPa, Young's modulus 93.4 GPa, Poisson's ratio 0.32.", "Held at the hybrid's lattice and not its own, and with its atoms relaxed, r²SCAN gives a bulk modulus of 96.2 GPa and a shear modulus of 39.7 GPa."]}, "run_times": {"this_calculation": ["r²SCAN relaxation in a fixed cell for the elastic constants (12 atoms, 128 k-points, 5 steps): 22 s on 4 vCPUs (AMD EPYC).", "r²SCAN relaxation in a fixed cell for the elastic constants, 4 runs (12 atoms, 128 k-points): from 13 s (5 steps) to 30 s (6 steps) on 16 vCPUs (AMD EPYC), summing to 88 s.", "HSEsol relaxation in a fixed cell for the elastic constants, 4 runs (12 atoms, 3×3×3 k-mesh): from 38 s (3 steps) to 64 s (5 steps) on 16 vCPUs (AMD EPYC), summing to 3.4 min.", "r²SCAN single point for the elastic constants, 8 runs (12 atoms): from 3 s (3×3×3 k-mesh) to 9 s (128 k-points) on 4 vCPUs, summing to 45 s.", "Together these used 82 vCPU-minutes."]}}